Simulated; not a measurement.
{"formula": "Bi2TeSe2", "space_group": "R3m", "property": "lattice thermal conductivity", "of": {"temperature_K": 600}, "method": {"name": "the phonons' Boltzmann equation with three-phonon, four-phonon and isotope scattering, and wave-like tunnelling between branches, on forces from r²SCAN+rVV10", "program": "The DFT code, phono3py 4.13 and FourPhonon 1.3, with our own scripts for the force constants", "known_error": "In our tests near 300 K, some in PBEsol, crystals that were too anharmonic for this method or had imaginary modes came out at 0.3 to 4 times the measured value."}, "notes": ["Te and Se are ordered here on sites with like surroundings, over which a real sample may mix them at random. The conductivity is the ordered model's. Scattering by disorder is left out, so the disordered alloy's may be several times lower, above all where it mixes unlike masses.", "An element's sites are numbered in the order in which the structure lists them.", "Wavevectors q are in the reciprocal axes of the conventional cell.", "The vibrations are calculated without spin–orbit coupling, which can shift them with such heavy atoms.", "The remaining notes are on the crystal's structure and ground state.", "The ground state's two gaps alone don't show whether spin–orbit coupling has inverted the bands.", "Without spin–orbit coupling, the gap in r²SCAN+rVV10 of a compound of Pb, Bi or Po can be far wider than the real one, as it is in PbTe and Bi₂Te₃.", "With spin–orbit coupling a gap in r²SCAN+rVV10 is usually too narrow, unless the bands are inverted, so it needn't be nearer the real one than the gap without."], "caution": "Some of these results are doubtful; see the notes after them.", "values": {"conductivity_W_per_m_K": null}, "structure": {"cell": {"a": 4.223, "c": 30.063}, "sites": [["Bi", "3a", 0, 0, 0], ["Bi", "3a", 0, 0, 0.2074], ["Te", "3a", 0, 0, 0.3927], ["Se", "3a", 0, 0, 0.6028], ["Se", "3a", 0, 0, 0.8235]], "relaxed_in": "r²SCAN+rVV10", "starting_structure": "a calculated one from the Materials Project"}, "ground_state": {"method": "r²SCAN+rVV10", "program": "dft", "energy_above_hull_meV_per_atom": 1, "magnetic_order": "none"}, "notes_on_the_results": {"notes": ["The conductivity isn't settled, since at 600 K the calculated widths of its phonons are on average 8.3% of their frequencies, and we trust this perturbation theory only up to 8%. The fitted force constants give no imaginary phonon.", "The solution itself came to 0.88 W/(m K), as a mean over directions. That and the figures below may be far off, and count as no values. In our tests, crystals that were too anharmonic mostly came out at 0.4 to 0.9 times their measured conductivities, but CuI at 4 times. The force constants were fitted to the forces in 166 randomly displaced supercells, with Born charges found by perturbation theory with r²SCAN.", "By direction, the solution came to 1.13 W/(m K) in the plane of a and b, and 0.39 along c. The lowest isn't settled, since much of it is tunnelling between modes, which this method overestimates across weakly bound layers or chains.", "The heat capacity is 1.33 MJ/(m³ K). In displacements as large as classical thermal motion's, the cubic forces are 28% of the harmonic ones. The strongest bonds set that figure, which says little of a loosely held atom. Over all the modes, most of which carry little heat, the phonons' widths are on average 8.3% of their frequencies. Four-phonon collisions make 12% of the scattering of those that carry the heat.", "Half of the heat is carried by phonons below 25 cm⁻¹, and nine tenths below 74, in a spectrum that reaches 169. Half is carried by free paths of over 18 nm, in modes that hold 0.92% of the heat capacity. Half is carried by phonons that are faster than 1.4 km/s, and half by those that live longer than 11 ps. These medians follow whichever modes still carry the heat, so more scattering can raise them.", "By frequency, in steps of 20 cm⁻¹ from zero, the shares of the heat are 43, 32, 10, 5, 2 and 4%, with 3% above 120. By branch, counted from the lowest at each wavevector, the first 6 carry 27, 24, 30, 3, 4 and 3%, and the other 9 together 9%.", "These are the 8 modes with the largest shares of the heat on this mesh of 2,601 wavevectors, each with its number of equivalent wavevectors, its frequency, speed and lifetime, and their joint share: branch 3 at q = (1/17, 0, 0), ×6, 17 cm⁻¹, 3.0 km/s, 30 ps, 4.8%; branch 3 at q = (1/17, 0, 1/3), ×6, 17 cm⁻¹, 2.7 km/s, 44 ps, 4.5%; branch 3 at q = (0, 0, 1/3), ×2, 8 cm⁻¹, 2.1 km/s, 140 ps, 2.6%; branch 2 at q = (0, 1/17, 1/3), ×6, 9 cm⁻¹, 1.5 km/s, 73 ps, 2.3%; branch 2 at q = (1/17, 0, 0), ×6, 10 cm⁻¹, 1.9 km/s, 37 ps, 2.2%; branch 3 at q = (0, 1/17, 1/3), ×6, 19 cm⁻¹, 2.8 km/s, 19 ps, 2.1%; branch 1 at q = (0, 1/17, 1/3), ×6, 9 cm⁻¹, 1.3 km/s, 89 ps, 2.0%; branch 1 at q = (1/17, 0, 0), ×6, 8 cm⁻¹, 1.6 km/s, 43 ps, 1.9%. The modes nearest Γ also stand for the longer waves that the mesh misses, so their shares, and those of the lowest frequencies, depend on the mesh.", "It would be 12% higher without four-phonon scattering, the same with one isotope of each element, and 1% lower by relaxation times, which treat every collision as resisting the flow. Tunnelling between modes gives 19% of it, or 0.17 W/(m K), which is left out of the shares of the heat above. Our own correction for the longest sound waves, which phono3py's mesh samples poorly, gives 9% of the conductivity. In grains of 100 nm, whose walls scatter every phonon, it is 0.71 W/(m K), or 81% as much. Of the heat in those grains, tunnelling aside, half is carried below 30 cm⁻¹ and nine tenths below 98, and the lowest three branches carry 75%. Tunnelling isn't calculated again for the mean values without four-phonon scattering, with one isotope of each element and in grains, but is held at 0.17 W/(m K).", "By the fitted force constants, the lowest optical mode at Γ is 38 cm⁻¹, moving the atoms mostly perpendicular to c, with 78% of its kinetic energy on Bi (46% on Bi2 and 33% on Bi1) and 14% on Te; and the lowest mode of the waves that double the cell, at q = (0, 0, 3/2), is 15 cm⁻¹, moving the atoms mostly perpendicular to c, with 67% of its kinetic energy on Bi (34% on Bi1 and 33% on Bi2), 17% on Se and 16% on Te. Under 40 cm⁻¹ the fit can be off by tens of cm⁻¹, and can hide a weak instability.", "At 600 K its phonons are strongly damped. Heat then also shifts their frequencies, which is left out, and can change the value by a third or more.", "A separate calculation of its harmonic spectrum, by frozen waves, found no imaginary mode at its own wavevectors.", "The remaining notes are on the crystal's structure and ground state.", "Learned potentials relaxed some other structures of this formula and put them higher, and DFT didn't calculate them, so one may still be lower."]}, "run_times": {"this_property": ["Drawing of randomly displaced supercells: 1 s on 4 vCPUs (Intel Xeon).", "r²SCAN+rVV10 single point, 94 runs: from 8 s (20 atoms, 16 k-points) to 18 s (30 atoms, 2×2×2 k-mesh) on 16 vCPUs (AMD EPYC), summing to 19 min.", "r²SCAN+rVV10 single point, 76 runs: from 16 s (20 atoms, 2×2×2 k-mesh) to 30 s (25 atoms, 8 k-points) on 4 vCPUs (AMD EPYC), summing to 30 min.", "r²SCAN DFPT permittivity and Born charges with their ground state (5 atoms, 338 k-points, further k-points of its own for the field's response): 55 s on 16 vCPUs (AMD EPYC).", "phono3py and FourPhonon, phonon Boltzmann transport with three-phonon scattering and randomly sampled four-phonon processes, after a fit of force constants to given forces (5 atoms, 2,601 three-phonon q-points): 4.6 min on 16 vCPUs (AMD EPYC).", "Together these used 8.7 vCPU-hours."]}}